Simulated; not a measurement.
{"formula": "Ni2B", "space_group": "Fm-3m", "property": "Bader charges", "method": {"name": "r²SCAN, with Bader's analysis of the density", "program": "our DFT code", "known_error": "In our tests on over 100 crystals, our DFT code's and VASP's mean charges of an element differed by 0.01 e in the median, and by about 0.3 e at most, in perchlorates, where our DFT code's match a calculation with all the electrons."}, "notes": ["A Bader charge is not an oxidation state: in a salt it's usually smaller, and in an alloy it also counts how the atoms share the space.", "Our own script averages the atoms' charges, and gives any maximum of the density on a bond between two like atoms of a non-metal or metalloid to those atoms.", "Electrons between the atoms, as in an electride, count as an atom's unless the density has a maximum there."], "structure": {"cell": {"a": 4.816}, "sites": [["Ni", "8c", 0.25, 0.25, 0.25], ["B", "4a", 0, 0, 0]], "relaxed_in": "r²SCAN", "starting_structure": "a calculated one from the Alexandria database"}, "values": {"mean_charges_e": {"Ni": 0.12, "B": -0.24}, "mean_basin_volumes_Å3": {"Ni": 10.2, "B": 7.5}}, "ground_state": {"method": "r²SCAN", "program": "our DFT code", "energy_above_hull_meV_per_atom": 38, "magnetic_order": "none"}, "notes_on_the_results": {"notes": ["The remaining notes are on the crystal's structure and ground state.", "The crystal lies 38 meV per atom above another structure of this formula, a measured one (COD 1511265) in space group I4/mcm."]}, "run_times": {"this_property": ["Our DFT code, r²SCAN single point with Bader charges (3 atoms, 20×20×20 k-mesh): 9 s on 4 vCPUs (Intel Xeon)."]}}